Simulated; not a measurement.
{"formula": "GdNbO4", "space_group": "I4_1/a", "property": "dielectric response", "method": {"name": "r²SCAN finite displacements for the vibrations and the Born charges, by forces and Berry phases, and HSE06 perturbation theory for the electronic permittivity, at 0 K, in its magnetic order", "program": "dft", "known_error": "In our tests of this method on magnetic insulators in which HSE06 gave a value, most of them with a U, the electronic permittivity was typically 5% from the measured one (12 crystals, whose mean errors reached 10%), and the static one typically 7% (15, many measured at room temperature, whose mean errors reached 21%)."}, "notes": ["Perturbation theory here doesn't take r²SCAN with spin, so the electronic permittivity is HSE06's, on the same structure.", "The indices and the reflectance, at normal incidence, hold well below the gap and above the vibrations, and the polarisability is by Clausius and Mossotti's relation. A single permittivity is a mean over directions, and the single index and the reflectance follow from the mean electronic permittivity. The principal indices are listed lowest first, and the birefringence is their spread.", "Tensors have x along a and y in the plane of a and b, and a Born tensor is that of the atom at its site's listed position, with a row for each direction of the field.", "The listed frequencies are harmonic, at Γ and transverse, with each degenerate set given once. Stability away from Γ wasn't calculated.", "The remaining notes are on the crystal's structure and ground state.", "In a wide-gap oxide of Ti, V, Nb, Ta, Mo or W, the gap in r²SCAN is typically 0 to 15% below the measured edge of absorption, by our tests.", "r²SCAN can choose the wrong magnetic order, or give one to a crystal that really has none."], "structure": {"origin_choice": 2, "cell": {"a": 5.25, "c": 11.139}, "sites": [["Gd", "4a", 0, 0.25, 0.125], ["Nb", "4b", 0, 0.25, 0.625], ["O", "16f", 0.1732, -0.0018, 0.2863]], "relaxed_in": "r²SCAN", "starting_structure": "a calculated one from the Open Quantum Materials Database"}, "values": {"static_permittivity": 17.9, "electronic_permittivity": 4.21, "ionic_permittivity": 13.7, "refractive_index": 2.05, "principal_refractive_indices": [2.013, 2.07, 2.07], "birefringence": 0.057, "reflectance_below_the_gap": 0.119, "electronic_polarisability_Å3_per_formula_unit": 9.47, "static_permittivity_tensor": [[20.0, 0, 0], [0, 20.0, 0], [0, 0, 13.8]], "electronic_permittivity_tensor": [[4.29, 0, 0], [0, 4.29, 0], [0, 0, 4.05]], "born_charges_e": [{"site": "Gd", "mean": 4.42, "tensor": [[4.55, 0.25, 0], [-0.25, 4.55, 0], [0, 0, 4.15]]}, {"site": "Nb", "mean": 5.31, "tensor": [[5.46, -0.3, 0], [0.3, 5.46, 0], [0, 0, 5.03]]}, {"site": "O", "mean": -2.43, "tensor": [[-2.25, -0.9, 0.45], [-0.93, -2.75, 0.79], [0.34, 0.85, -2.3]]}], "infrared_active_frequencies_cm-1": [133, 143, 186, 203, 339, 448, 640, 642], "permittivity_that_each_adds": [5.06, 0.0, 2.64, 2.26, 1.06, 0.42, 0.56, 1.7], "other_optical_frequencies_cm-1": [100, 122, 166, 182, 236, 271, 314, 335, 339, 418, 431, 518, 681, 709, 798, 803], "highest_polar_longitudinal_frequency_cm-1": 840}, "ground_state": {"method": "r²SCAN", "program": "dft", "energy_above_hull_meV_per_atom": 0, "magnetic_order": "antiferromagnetic"}, "notes_on_the_results": {"notes": ["Of the 13.7 that the ions add to the mean permittivity, 5.06 comes from the vibration at 133 cm⁻¹ (kinetic energy 89% O), 2.64 from that at 186 cm⁻¹ (47% Gd, 34% Nb and 19% O) and 2.26 from that at 203 cm⁻¹ (82% O and 18% Gd). The polar vibrations' mean frequency, weighted by what each adds and taken over inverse squares, is 178 cm⁻¹.", "The lowest optical vibration's kinetic energy is 58% Nb, 22% O and 20% Gd, and the highest one's 100% O.", "The structure's symmetry forbids piezoelectricity.", "For comparison, the crystal was relaxed again and calculated wholly in PBEsol. Its volume there is 2.2% smaller. Its gap on the k-mesh is then 3.61 eV. That gives a mean electronic permittivity of 5.06 and a static one of 20.9, with the lowest vibration at 92 cm⁻¹. That relaxation, and any run in PBEsol with phonons or Berry phases, count in this record's times, but not in its values."]}, "run_times": {"this_property": ["r²SCAN finite-difference Γ-point phonons with their ground state (12 atoms, 75 k-points, spin-polarised): 4.3 min on 16 vCPUs (AMD EPYC).", "r²SCAN single point with Berry-phase polarisation, 3 runs (12 atoms, 5×5×5 k-mesh, spin-polarised): 61 to 99 s each on 4 vCPUs (AMD EPYC), summing to 4.2 min.", "r²SCAN single point with Berry-phase polarisation, 8 runs (12 atoms, 5×5×5 k-mesh, spin-polarised): 40 to 58 s each on 16 vCPUs (AMD EPYC), summing to 6.2 min.", "HSE06 single point (12 atoms, 16 k-points, spin-polarised): 16 s on 16 vCPUs (AMD EPYC).", "HSE06 DFPT permittivity and Born charges with their ground state (12 atoms, 16 k-points, spin-polarised): 4.2 min on 16 vCPUs (AMD EPYC).", "PBEsol single point, 2 runs (12 atoms, spin-polarised): 10 s (75 k-points) and 18 s (245 k-points) on 4 vCPUs (AMD EPYC).", "PBEsol relaxation (12 atoms, 75 k-points, spin-polarised, 6 steps): 16 s on 4 vCPUs (AMD EPYC).", "PBEsol single point with band energies (12 atoms, 245 k-points, bands at 82 k-points, spin-polarised): 14 s on 16 vCPUs (AMD EPYC).", "PBEsol single point with band energies (12 atoms, 245 k-points, bands at 19 k-points, spin-polarised): 26 s on 4 vCPUs (AMD EPYC).", "PBEsol DFPT Γ-point phonons, permittivity and Born charges with their ground state (12 atoms, 75 k-points, spin-polarised): 3.5 min on 16 vCPUs (AMD EPYC).", "Together these used 5.4 vCPU-hours."]}}